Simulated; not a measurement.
{"formula": "CaLa12Ni6", "space_group": "Im-3", "property": "electric field gradients and quadrupole couplings", "method": {"name": "r²SCAN", "program": "our DFT code", "known_error": "In our tests on 74 crystals, none a known magnet or with a U, 83 quadrupole couplings lay typically 10% from the measured ones, but small ones can be far off, and in four salts with nearly degenerate d orbitals Fe's Mössbauer splittings were mostly 1.6 to 3 times too large."}, "notes": ["The gradients are for atoms at rest. Vzz is the tensor's principal value of largest size. A coupling is the size of eQVzz/h, for the isotope's tabulated quadrupole moment Q (Stone, IAEA, INDC(NDS)-0833, 2021).", "The gradient at Ni is less sure than the known error says. In our repeats of gradients over 0.3 × 10²¹ V/m² that passed our other checks, our DFT code's and VASP's sizes differed by over a quarter at 17 of 48 sites of Ni and 12 of 44 of Ir, against 4% of all others.", "The gradients are those of the magnetic state, whose order, uneven filling of the orbitals or slight distortion can give a site a gradient or an asymmetry that the structure's symmetry forbids. Where it makes a site's atoms differ, the largest is given. An NQR line leaves out the hyperfine field of that order, which would split it."], "caution": "Some of these results are doubtful; see the notes after them.", "values": {"sites": {"Ca": {"Vzz_1e21_V_per_m2": 0.0}, "La": {"Vzz_1e21_V_per_m2": -7.73, "asymmetry": 0.38, "Vzz_axis": "along ⟨110⟩", "isotope": "139La", "quadrupole_coupling_size_MHz": 38.5, "highest_NQR_line_MHz": 8.13}, "Ni": {"Vzz_1e21_V_per_m2": 6.76, "asymmetry": 0.36, "isotope": "61Ni", "quadrupole_coupling_size_MHz": 26.5, "highest_NQR_line_MHz": 13.5}}}, "structure": {"cell": {"a": 10.405}, "sites": [["Ca", "2a", 0, 0, 0], ["La", "24g", 0, 0.1864, 0.3198], ["Ni", "12e", 0.1222, 0, 0.5]], "relaxed_in": "r²SCAN", "starting_structure": "a calculated one from the Alexandria database"}, "ground_state": {"method": "r²SCAN", "program": "our DFT code", "energy_above_hull_meV_per_atom": 22, "magnetic_order": "ferromagnetic", "kind_of_order_is_decided_in_this_method": false}, "notes_on_the_results": {"notes": ["At Ni, a coarser mesh of k-points may change the gradient by up to a quarter, or by 0.04 × 10²¹ V/m² where it is small.", "The remaining notes are on the crystal's structure and ground state.", "The magnetic order is undecided, since a rougher run with opposed spins, which are slight within the atomic spheres, ended near or below parallel spins and wasn't followed up. DFT often gives a metal weak moments that the real one lacks, so this one's may not be real."]}, "run_times": {"this_property": ["Our DFT code, r²SCAN single point with electric field gradients, 2 runs (19 atoms, spin-polarised): 64 s (6×6×6 k-mesh) and 2.2 min (7×7×7 k-mesh) on 16 vCPUs."]}}